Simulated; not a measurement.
{"formula": "RhSn", "space_group": "P6/mmm", "property": "optical response and colour of a metal", "method": {"name": "r²SCAN", "program": "dft", "known_error": "In our tests on 21 metals, its reflectance near 633 nm missed the measured one by 4 percentage points in the median, but by 19 to 28 in copper, TiN and AuAl₂, and in an earlier test by 38 in VN."}, "notes": ["The spectrum is that of independent particles, without local fields or spin–orbit coupling. The free electrons' damping isn't calculated, but taken as 0.1 eV. The transitions between bands are smeared by 0.1 eV, and their lifetimes, which would smooth peaks and dips, are left out.", "A reflectance is a flat surface's at normal incidence, and the colour is that of its mirror reflection in daylight. They and ε are means over polarisations. The film is free-standing and has that mean ε, and the sunlight is AM1.5G. The sphere is far smaller than the wavelength, and a value for a range is a mean over photon energy.", "The lowest plasmon is taken as the first energy at which ε₁ rises through zero with an ε₂ under 2, or under 5 if that zero is sharp. The strongest peak of energy loss can lie far higher. Over 8 eV ε₁ often grazes zero, so the plasmon can be many eV wide, and another zero could have counted. Its energy hasn't been tested against measurement."], "caution": "The crystal's structure or ground state is in some doubt; see the notes after the results.", "structure": {"cell": {"a": 5.583, "c": 4.311}, "sites": [["Rh", "3f", 0.5, 0, 0], ["Sn", "1a", 0, 0, 0], ["Sn", "2d", "1/3", "2/3", 0.5]], "relaxed_in": "r²SCAN", "starting_structure": "a calculated one from the Alexandria database"}, "values": {"unscreened_plasma_energy_of_free_electrons_eV": 5.44, "least_unscreened_plasma_energy_over_polarisations_eV": 2.63, "polarisation_of_plasmon_and_onset": "along c", "lowest_plasmon_eV": 13.67, "interband_onset_eV": null, "reflectance_percent": {"450 nm": 47, "550 nm": 57, "633 nm": 64, "650 nm": 65}, "permittivity_at_633_nm": {"ε1": -1.4, "ε2": 21}, "interband_ε2": {"0.5 eV": 10, "0.75 eV": 10, "1 eV": 11, "1.25 eV": 10, "1.5 eV": 14, "2 eV": 20, "3 eV": 11, "5 eV": 8.6}, "plasmonic_quality_−ε1/ε2_at_633_nm": 0.06, "colour_CIELAB": {"L*": 80, "a*": 2, "b*": 9, "C*": 10}, "sunlight_absorbed_by_an_opaque_piece_percent": 41, "daylight_through_a_10_nm_film_percent": 26, "width_of_hyperbolic_range_eV": 0.91, "absorption_of_a_small_sphere_in_water_um2_per_um3": {"400 to 700 nm": 19, "700 to 1350 nm": 2.2}, "mean_interband_ε2_from_800_to_2500_nm": 11}, "ground_state": {"method": "r²SCAN", "program": "dft", "energy_above_hull_meV_per_atom": 18, "magnetic_order": "none"}, "notes_on_the_results": {"notes": ["The free electrons' plasma energy is 5.44 eV (2.6 across c and 8.7 along c). The plasmon is given for light polarised along c, where the crystal conducts best. That polarisation's ε₁ first rises through zero at 3.25 eV, but with an ε₂ of 7.8 that is too damped to count as a plasmon. The lowest zero that is sharp, or has little loss, is the plasmon at 13.67 eV.", "Up to 8 eV, the mean ε₂ of the transitions between bands has local peaks of 27 at 1.8 eV and 12 at 4.4 eV. For light polarised along c, the ε₂ of the transitions between bands is already over 1 at 0.3 eV, the lowest energy that is looked at, so no onset is given. A clear window, in which it stays under 1 just above the plasmon, is looked for only where the plasmon lies under 5 eV.", "At 633 nm, by axis, ε is 3.9 + 28i across c and −12 + 6.8i along c. Depending on the polarisation, it reflects 57% across c and 77% along c, a contrast of 20 points.", "The absorption of a small sphere of it in water has no strong, clear peak between 0.5 and 5 eV, but rises to 58 μm² per μm³ by 5 eV. The sphere's plasmon needs ε₁ near −3.5 and a small ε₂.", "From 0.73 eV to 1.64 eV the crystal is hyperbolic: ε₁ is negative for one polarisation and positive for another, and in both larger in size than ε₂. The loss matters least at 1.36 eV, where ε is 25 + 11i across c and −32 + 13i along c. Its lower end is set by the positive ε₁, and just beyond it ε is 11 + 11i across c. Its upper end is set by the positive ε₁, and just beyond it ε is 30 + 32i across c.", "The remaining notes are on the crystal's structure and ground state.", "The crystal lies 18 meV per atom above another structure of this formula, one built by analogy with a form of RhGe, in space group Pnma."]}, "run_times": {"this_property": ["r²SCAN single point with independent-particle optics (6 atoms, 640 k-points, 99 bands, k·p interpolation between the k-points): 78 s on 4 vCPUs (Intel Xeon)."]}}